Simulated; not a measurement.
{"formula": "Rb3LiCe2S6", "space_group": "C2/m", "property": "refractive index and optical absorption", "method": {"name": "r²SCAN+rVV10 by independent particles, moved to HSE06's gap, without excitons, local fields, phonons or spin–orbit coupling", "program": "dft", "known_error": "In our tests on 54 crystals with direct gaps over 1.2 eV, it missed the refractive index measured below the gap by 3% on average, while Abbe numbers were about a quarter too high, and absorption near the edge was often only half the measured."}, "notes": ["r²SCAN+rVV10 misplaces the f levels of Ce, so the transitions from or to them are unreliable.", "The onsets share the error of HSE06's gap. In our three tests on gaps that end in an empty f level, HSE06 without spin–orbit coupling lay 0 to 1.1 eV above the measured optical gap.", "Coordinates of k are in the reciprocal axes of the conventional cell.", "The remaining notes are on the crystal's structure and ground state.", "r²SCAN leaves the 4f electron of trivalent Ce at the Fermi level, which can make an insulator a metal. A partly filled 4f shell has several states in r²SCAN, and a calculation can end in one that is up to 0.1 eV per atom above the lowest.", "The gap in r²SCAN+rVV10 is typically 20 to 30% too narrow, by our tests."], "caution": "Some of these results are doubtful; see the notes after them.", "structure": {"cell": {"a": 7.09, "b": 12.303, "c": 7.892, "beta": 107.17}, "sites": [["Rb", "2a", 0, 0, 0], ["Rb", "4g", 0, 0.342, 0], ["Li", "2d", 0, 0.5, 0.5], ["Ce", "4h", 0, 0.1672, 0.5], ["S", "4i", 0.2181, 0, 0.6889], ["S", "8j", 0.2391, 0.3254, 0.6953]], "relaxed_in": "r²SCAN+rVV10", "starting_structure": "a calculated one from the Alexandria database"}, "values": {"refractive_index_at_long_wavelengths": 2.25, "electronic_permittivity": 5.07, "refractive_index_at_589_nm": 2.5, "refractive_index_at_589_nm_by_polarisation": {"perpendicular to the ab plane": 2.29, "along b": 2.6, "along a": 2.6}, "birefringence_at_long_wavelengths": 0.176, "birefringence_at_589_nm": 0.314, "abbe_number": null, "onset_of_direct_absorption_at_1_per_μm_eV": 2.61, "onset_above_band_gap_eV": 0.15, "onset_of_direct_absorption_at_10_per_μm_eV": 2.68, "direct_absorption_at_589_nm_per_μm": 0, "efficiency_of_an_ideal_solar_cell_0.5_μm_thick_by_direct_absorption_percent": 10.2}, "ground_state": {"method": "r²SCAN+rVV10", "program": "dft", "energy_above_hull_meV_per_atom": 23, "magnetic_order": "none"}, "notes_on_the_results": {"notes": ["Every transition is moved up by 1.00 eV, which makes the least direct gap 2.54 eV, as in HSE06. The band gap in HSE06 is 2.46 eV, and without phonons nothing is absorbed between the two.", "The transition across r²SCAN+rVV10's least direct gap, at a point near k = (0.39, 0.39, −0.19), is forbidden or nearly so: its Kane energy 2|p|²/m is under 0.01 eV. The first transition at that point whose mean Kane energy is 1 eV or more lies 2.71 eV higher.", "The polarisations' onsets lie close together: their spread, from where one reaches 1 per μm to where all do, is 0.07 eV.", "Up to 10 eV, the mean ε₂, smoothed by 0.1 eV, has peaks of 4.8 at 2.9 eV, 3.8 at 4.8 eV and 6.2 at 8.8 eV.", "The mean index rises by 0.4451 from 656 to 486 nm, for an Abbe number of 3.4, which doesn't count, since the crystal absorbs at or near those wavelengths.", "Sunlight (AM1.5G) offers 6.7 mA/cm² above the band gap of 2.46 eV, of which a film 500 nm thick on a mirror, with no reflection at its front, absorbs 5.1 by direct transitions. With only the radiative loss of a perfect absorber with that gap, a film's efficiency would be 10.2%.", "Spin–orbit coupling, which is left out, narrows the band gap by 0.08 eV, and may move the onsets by as much.", "The remaining notes are on the crystal's structure and ground state.", "Its Ce comes out tetravalent, with no moment, which is doubtful in a compound without N, O, F or Cl: in our tests Ce was trivalent in all 30 such compounds that had a gap and a measured structure, though most of their formulas ask for that. So the real crystal, if it exists, may have moments on Ce, and then a narrower gap or none, whatever the method's usual error."]}, "run_times": {"this_property": ["HSE06 single point with band energies (12 atoms, 30 k-points, bands at 7 k-points): 67 s on 16 vCPUs (AMD EPYC).", "r²SCAN+rVV10 single point with independent-particle optics (12 atoms, 60 k-points, 30-point k-mesh for the optics, 128 bands, k·p interpolation between the k-points): 56 s on 4 vCPUs (Intel Xeon).", "r²SCAN+rVV10 single point with independent-particle optics (12 atoms, 60 k-points, 1 k-point for the optics, 47 empty bands): 38 s on 4 vCPUs (Intel Xeon).", "Together these used 24 vCPU-minutes."]}}